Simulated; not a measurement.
{"material": "amorphous Ge₄₀Se₆₀", "family": "infrared chalcogenide glasses", "design": {"base": "Se", "second": "Ge", "second_percent": 40, "third": null, "third_percent": 0, "fourth": null, "fourth_percent": 0}, "nominal_atomic_percent": {"Ge": 40.0, "Se": 60.0}, "method": "One cell of this glass, which learned potentials quenched from the melt and DFT then relaxed. One cell's values scatter about the glass's. The melts were cooled under a load, which was chosen to bring six trial glasses near their measured densities. So fast a quench leaves more disorder than a real glass has, and the composition may really crystallise or unmix. VASP then calculated the cells in r²SCAN+rVV10 at one k-point, without spin. A cell counts as relaxed if no force is over 0.15 eV/Å. A learned potential proposes how the ions follow a strain or a field, and directions in which it slides are pinned. That can leave one cell's modulus a fifth too high. The moduli are Voigt's averages, an upper bound. Neighbours are counted within 0.4 Å of the sum of their covalent radii but not across four-membered rings, and their means are over the atoms. The mean bond length averages each kind of bond's median. The formation energy is from the elements' crystals and molecules, whose runs had their own cutoff and k-meshes, with no correction. The electrons' responses are plain r²SCAN's. The spectrum is of independent electrons on a finer mesh, with the empty bands raised by HSE06's shift. Tauc's line is fitted where α is 100,000 to 400,000 per cm. The index is at 1550 nm, from that spectrum alone. The index leaves out the defects' absorption, below the Tauc gap or under 0.25 eV in r²SCAN. A nearly gapless cell's index can be a fifth from the others'.", "check_against_measurements": {"summary": "Against measurements on chalcogenide films and glasses, this method's mean error, and its root-mean-square error in a change, were: density 3% low and 4% (32 cases, and 1 with no value); Young's modulus 14% low and 20% (32 cases); index 7% high and 11% (18 cases); dielectric constant κ 4% high and 24% (8 cases, and 2 with no value); Tauc gap 22% low and 29% (27 cases). Over amorphous materials of all sorts, they were 1% high and 2% for 50 bond lengths, and 1% high and 13% for 53 coordination numbers. Between like materials the Tauc gap did no better than predicting no change. There were too few cases to judge dielectric constant κ. No formation energy or thermal conductivity was compared.", "properties": {"density": {"bar": "met", "least_change_taken_as_resolved": "10%"}, "Young's modulus": {"bar": "missed, with an error in a change of 20%, against a bar of 13% and 44% for predicting no change", "least_change_taken_as_resolved": "22%"}, "refractive index": {"bar": "missed, with an error in a change of 11%, against a bar of 3.5% and 22% for predicting no change", "least_change_taken_as_resolved": "13%"}, "mean bond length": {"bar": "missed, with an error in a change of 2.7% among films, against a bar of 2% and 22% for predicting no change", "least_change_taken_as_resolved": "4%"}, "mean coordination number": {"bar": "missed, with an error in a change of 13% (15% among films), against a bar of 10% and 69% for predicting no change", "least_change_taken_as_resolved": "17%"}}, "failed": {"Tauc gap, between like materials": "an error in a change of 29%, against a bar of 9% and 24% for predicting no change"}}, "atoms_in_the_cell": {"Ge": 40, "Se": 60}, "density_g_per_cm3": 4.41, "youngs_modulus_gpa": 22.178, "mean_coordination": 2.78, "mean_bond_length_angstrom": 2.405, "formation_energy_ev_per_atom": -0.174, "static_dielectric_constant": 12.789, "refractive_index": 2.815, "tauc_gap_ev": 1.161, "bulk_modulus_gpa": 16.925, "shear_modulus_gpa": 8.652, "electronic_dielectric_constant": 7.521, "hse06_gap_between_levels_at_gamma_ev": 1.01, "failures": [], "structure_from_the_learned_potential": {"cubic_cell_side_angstrom": 14.133, "positions_angstrom": {"Ge": [[0.606, 9.563, 9.3], [4.323, 8.352, 7.853], [4.771, 6.472, 4.98], [5.518, 11.654, 7.141], [1.567, 8.869, 1.799], [1.651, 1.117, 3.088], [11.177, 6.852, 5.433], [4.404, 10.874, 0.933], [7.304, 0.431, 13.639], [10.827, 11.944, 10.284], [11.141, 4.442, 12.78], [10.01, 12.403, 2.675], [9.202, 7.555, 13.128], [0.572, 2.674, 0.026], [12.258, 3.536, 6.274], [12.384, 0.578, 1.86], [4.425, 3.37, 11.215], [6.826, 0.168, 5.982], [3.678, 10.228, 4.409], [0.394, 1.452, 6.63], [7.687, 13.436, 10.069], [8.463, 3.225, 10.35], [4.919, 13.539, 12.881], [11.567, 9.235, 7.936], [2.911, 2.098, 13.95], [13.462, 0.489, 10.164], [13.124, 9.777, 11.17], [8.424, 3.297, 6.765], [8.108, 4.717, 4.711], [12.86, 8.791, 13.426], [3.667, 9.475, 11.601], [7.682, 1.869, 2.908], [9.869, 13.333, 8.246], [13.691, 6.476, 13.838], [7.845, 4.228, 13.753], [7.309, 10.791, 12.338], [2.735, 4.936, 2.441], [0.348, 4.521, 12.482], [10.521, 10.265, 4.785], [2.267, 6.756, 10.368]], "Se": [[6.824, 3.355, 8.444], [0.002, 10.274, 0.691], [12.682, 3.789, 11.118], [4.533, 7.358, 10.215], [10.601, 9.162, 0.064], [9.115, 12.375, 12.148], [13.432, 10.653, 7.601], [12.295, 5.046, 4.433], [6.335, 9.866, 8.385], [5.691, 12.041, 10.958], [9.028, 1.022, 6.229], [6.762, 11.004, 0.496], [10.904, 9.335, 10.272], [6.947, 1.334, 11.233], [0.605, 13.836, 8.16], [11.27, 12.499, 4.7], [3.27, 11.426, 6.403], [5.898, 1.853, 4.574], [0.704, 6.627, 1.838], [6.088, 5.116, 3.481], [2.521, 5.758, 4.715], [11.009, 0.807, 9.665], [3.764, 8.603, 0.94], [0.581, 3.25, 2.412], [6.933, 4.794, 11.652], [1.905, 4.395, 10.601], [10.351, 6.267, 11.505], [11.701, 6.902, 7.747], [0.292, 13.444, 2.666], [12.208, 8.67, 4.325], [12.911, 12.178, 11.531], [4.048, 4.127, 13.525], [9.458, 3.387, 3.22], [10.464, 3.98, 7.775], [5.469, 8.704, 4.322], [13.109, 1.095, 13.653], [9.558, 9.945, 6.927], [3.728, 1.144, 1.835], [4.228, 12.013, 2.965], [11.351, 12.672, 0.817], [5.42, 6.182, 7.169], [5.592, 13.948, 8.034], [2.51, 10.799, 9.812], [7.956, 13.686, 2.581], [11.975, 5.163, 0.714], [0.986, 7.35, 8.49], [9.681, 2.736, 13.489], [6.997, 12.055, 5.332], [12.525, 1.399, 5.326], [3.102, 12.085, 13.535], [3.245, 0.925, 11.85], [1.463, 9.486, 4.072], [0.067, 3.611, 7.624], [8.964, 10.27, 3.007], [1.719, 7.99, 12.266], [6.447, 2.621, 0.875], [2.407, 1.451, 5.307], [8.204, 6.278, 0.773], [7.557, 8.563, 11.626], [8.851, 6.946, 4.97]]}}, "structure_relaxed_by_dft": {"cubic_cell_side_angstrom": 14.224, "positions_angstrom": {"Ge": [[0.596, 9.636, 9.355], [4.306, 8.372, 7.797], [4.734, 6.446, 4.987], [5.584, 11.617, 7.149], [1.568, 8.95, 1.777], [1.716, 1.241, 3.197], [11.166, 6.867, 5.471], [4.513, 10.939, 0.941], [7.724, 0.498, 13.784], [10.745, 11.995, 10.527], [11.305, 4.496, 12.794], [9.964, 12.493, 2.62], [9.308, 7.582, 13.178], [0.639, 2.661, 0.065], [12.248, 3.557, 6.253], [12.534, 0.565, 1.916], [4.504, 3.567, 11.438], [6.84, 0.213, 6.178], [3.683, 10.299, 4.419], [0.3, 1.452, 6.676], [7.605, 13.545, 9.874], [8.498, 3.216, 10.259], [5.244, 13.684, 13.125], [11.634, 9.264, 7.949], [3.05, 2.28, 14.203], [13.53, 0.419, 10.25], [13.213, 9.839, 11.224], [8.324, 3.315, 6.725], [8.127, 4.695, 4.653], [12.955, 8.792, 13.473], [3.722, 9.489, 11.614], [7.204, 1.933, 2.931], [10.034, 13.375, 8.405], [13.854, 6.494, 13.88], [7.898, 4.283, 13.538], [7.467, 10.835, 12.449], [2.657, 4.972, 2.476], [0.477, 4.507, 12.572], [10.573, 10.351, 4.791], [2.24, 6.778, 10.415]], "Se": [[6.778, 3.35, 8.47], [14.174, 10.31, 0.675], [12.87, 3.821, 11.18], [4.509, 7.419, 10.184], [10.739, 9.077, 0.154], [9.381, 12.21, 12.571], [13.527, 10.673, 7.623], [12.33, 5.1, 4.447], [6.34, 9.813, 8.387], [5.872, 12.114, 11.107], [9.045, 1.002, 6.453], [6.871, 10.98, 0.528], [11.013, 9.386, 10.313], [7.11, 1.25, 11.239], [0.515, 13.894, 8.179], [11.251, 12.595, 4.662], [3.32, 11.537, 6.413], [5.75, 1.97, 5.195], [0.676, 6.716, 1.837], [6.059, 5.114, 3.485], [2.46, 5.797, 4.761], [11.066, 0.744, 9.929], [3.779, 8.683, 0.939], [0.533, 3.301, 2.461], [7.047, 4.936, 11.442], [1.946, 4.398, 10.602], [10.527, 6.354, 11.552], [11.59, 6.908, 7.822], [0.431, 13.616, 2.681], [12.271, 8.717, 4.458], [12.966, 12.262, 11.567], [3.809, 4.485, 13.677], [9.277, 3.294, 3.161], [10.452, 3.985, 7.736], [5.426, 8.715, 4.389], [13.253, 1.096, 13.772], [9.639, 10.063, 6.963], [3.867, 1.474, 2.067], [4.324, 12.062, 2.988], [11.552, 12.725, 0.891], [5.381, 6.185, 7.192], [5.625, 13.852, 8.262], [2.51, 10.851, 9.883], [7.977, 13.857, 2.444], [12.123, 5.166, 0.662], [0.886, 7.39, 8.593], [9.788, 2.821, 13.369], [7.06, 12.22, 5.388], [12.583, 1.434, 5.278], [3.315, 12.301, 13.68], [3.546, 1.062, 12.17], [1.454, 9.605, 4.047], [14.153, 3.607, 7.671], [9.033, 10.274, 3.016], [1.822, 7.963, 12.379], [6.539, 2.618, 0.324], [2.373, 1.48, 5.468], [8.263, 6.238, 0.638], [7.679, 8.619, 11.663], [8.853, 6.935, 4.962]]}}, "run_times": ["melt and quench on a learned NEP in LAMMPS, and an anneal on PET-MAD-S 1.6, 6 runs (100 atoms): 774 to 871 s each on 4 vCPUs (AMD EPYC, Intel Xeon).", "r²SCAN+rVV10 relaxation in VASP, 6 runs (100 atoms): 410 to 1,213 s each on 16 vCPUs (AMD EPYC, Intel Xeon).", "r²SCAN response to a field in VASP, 4 runs (100 atoms): 909 to 3,490 s each on 16 vCPUs (AMD EPYC, Intel Xeon).", "r²SCAN+rVV10 force constants in VASP, 4 runs (100 atoms): 427 to 742 s each on 16 vCPUs (AMD EPYC, Intel Xeon).", "r²SCAN+rVV10 elastic constants in VASP, 6 runs (100 atoms): 644 to 2,364 s each on 16 vCPUs (AMD EPYC, Intel Xeon).", "HSE06 levels in VASP, 4 runs (100 atoms): 181 to 262 s each on 16 vCPUs (AMD EPYC, Intel Xeon).", "r²SCAN optical spectrum in VASP, 4 runs (100 atoms): 479 to 641 s each on 16 vCPUs (AMD EPYC, Intel Xeon)."]}